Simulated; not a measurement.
{"material": "amorphous As₂₃Te₆₈S₉", "family": "selector and phase-change alloys", "design": {"base": "Te", "second": "S", "second_percent": 9, "third": "As", "third_percent": 23, "fourth": null, "fourth_percent": 0}, "nominal_atomic_percent": {"As": 23.0, "S": 9.0, "Te": 68.0}, "method": "One cell of this glass, which learned potentials quenched from the melt and DFT then relaxed. One cell's values scatter about the glass's. The melts were cooled under a load, which was chosen to bring six trial glasses near their measured densities. So fast a quench leaves more disorder than a real glass has, and the composition may really crystallise or unmix. VASP then calculated the cells in r²SCAN+rVV10 at one k-point, without spin. A cell counts as relaxed if no force is over 0.15 eV/Å. A learned potential proposes how the ions follow a strain or a field, and directions in which it slides are pinned. That can leave one cell's modulus a fifth too high. The moduli are Voigt's averages, an upper bound. Neighbours are counted within 0.4 Å of the sum of their covalent radii but not across four-membered rings, and their means are over the atoms. The mean bond length averages each kind of bond's median. The formation energy is from the elements' crystals and molecules, whose runs had their own cutoff and k-meshes, with no correction. The electrons' responses are plain r²SCAN's. The spectrum is of independent electrons on a finer mesh, with the empty bands raised by HSE06's shift. Tauc's line is fitted where α is 100,000 to 400,000 per cm. The index is at 1550 nm, from that spectrum alone. The index leaves out the defects' absorption, below the Tauc gap or under 0.25 eV in r²SCAN. A nearly gapless cell's index can be a fifth from the others'.", "check_against_measurements": {"summary": "Against measurements on chalcogenide films and glasses, this method's mean error, and its root-mean-square error in a change, were: density 3% low and 4% (32 cases, and 1 with no value); Young's modulus 14% low and 20% (32 cases); index 7% high and 11% (18 cases); dielectric constant κ 4% high and 24% (8 cases, and 2 with no value); Tauc gap 22% low and 29% (27 cases). Over amorphous materials of all sorts, they were 1% high and 2% for 50 bond lengths, and 1% high and 13% for 53 coordination numbers. Between like materials the Tauc gap did no better than predicting no change. There were too few cases to judge dielectric constant κ. No formation energy or thermal conductivity was compared.", "properties": {"density": {"bar": "met", "least_change_taken_as_resolved": "10%"}, "Young's modulus": {"bar": "missed, with an error in a change of 20%, against a bar of 13% and 44% for predicting no change", "least_change_taken_as_resolved": "22%"}, "refractive index": {"bar": "missed, with an error in a change of 11%, against a bar of 3.5% and 22% for predicting no change", "least_change_taken_as_resolved": "13%"}, "mean bond length": {"bar": "missed, with an error in a change of 2.7% among films, against a bar of 2% and 22% for predicting no change", "least_change_taken_as_resolved": "4%"}, "mean coordination number": {"bar": "missed, with an error in a change of 13% (15% among films), against a bar of 10% and 69% for predicting no change", "least_change_taken_as_resolved": "17%"}}, "failed": {"Tauc gap, between like materials": "an error in a change of 29%, against a bar of 9% and 24% for predicting no change"}}, "atoms_in_the_cell": {"As": 22, "S": 9, "Te": 66}, "density_g_per_cm3": 5.353, "youngs_modulus_gpa": 19.771, "mean_coordination": 2.289, "mean_bond_length_angstrom": 2.661, "formation_energy_ev_per_atom": 0.101, "bulk_modulus_gpa": 14.521, "shear_modulus_gpa": 7.765, "failures": [], "structure_from_the_learned_potential": {"cubic_cell_side_angstrom": 14.593, "positions_angstrom": {"As": [[3.041, 7.374, 7.807], [3.221, 0.497, 10.274], [12.673, 11.915, 8.172], [0.829, 0.442, 14.025], [6.408, 0.065, 11.315], [13.315, 14.393, 5.561], [5.56, 13.469, 6.922], [14.351, 7.399, 2.581], [7.316, 12.734, 5.295], [11.615, 8.972, 12.573], [4.704, 13.094, 10.361], [8.539, 6.344, 14.417], [7.269, 4.52, 3.359], [2.5, 2.01, 4.432], [9.3, 6.837, 10.754], [1.362, 8.379, 0.279], [14.592, 1.074, 2.612], [2.925, 3.931, 8.562], [7.766, 2.102, 4.055], [5.311, 1.265, 6.362], [14.042, 5.961, 8.153], [0.272, 2.035, 10.143]], "S": [[13.923, 13.646, 3.515], [1.506, 3.939, 10.371], [2.138, 14.519, 8.341], [14.079, 12.452, 6.533], [0.253, 2.451, 4.424], [2.293, 0.677, 2.651], [5.683, 1.2, 4.086], [4.079, 5.743, 9.239], [0.939, 1.564, 7.96]], "Te": [[12.361, 13.995, 9.741], [4.773, 0.076, 14.282], [8.362, 13.985, 1.355], [8.741, 6.079, 4.83], [13.569, 2.096, 13.265], [9.971, 10.698, 7.279], [4.047, 9.399, 9.354], [10.589, 4.798, 12.82], [1.43, 5.074, 6.615], [10.623, 7.904, 1.637], [7.209, 5.142, 8.432], [2.881, 2.069, 13.649], [0.475, 4.266, 1.724], [1.344, 11.565, 2.426], [5.326, 2.042, 9.761], [0.723, 4.567, 13.556], [2.05, 7.422, 3.817], [5.038, 7.353, 5.859], [13.911, 11.775, 13.471], [3.538, 4.168, 3.244], [12.384, 6.923, 14.181], [7.296, 10.415, 6.551], [13.645, 10.005, 2.272], [2.819, 6.784, 13.441], [13.379, 8.014, 6.603], [9.024, 4.144, 1.348], [10.0, 4.993, 8.373], [3.669, 11.983, 12.567], [4.269, 10.444, 4.724], [2.087, 11.099, 8.563], [8.713, 11.614, 10.38], [12.784, 6.287, 4.467], [6.427, 7.426, 1.326], [11.513, 11.854, 11.668], [0.848, 13.483, 11.841], [12.473, 3.218, 9.787], [10.047, 0.623, 12.204], [6.657, 2.022, 0.601], [6.662, 5.551, 12.576], [11.483, 1.934, 3.473], [8.532, 2.987, 11.927], [7.803, 2.093, 6.708], [1.603, 9.308, 5.805], [8.953, 8.768, 12.578], [10.679, 14.126, 5.397], [10.384, 12.115, 3.204], [4.964, 4.626, 5.627], [7.333, 7.831, 9.128], [7.927, 8.444, 3.352], [0.494, 9.382, 12.576], [5.12, 4.304, 14.532], [8.022, 12.641, 13.137], [6.042, 10.764, 13.535], [0.909, 7.255, 9.909], [12.155, 4.292, 1.9], [11.699, 7.8, 10.192], [3.334, 12.826, 5.704], [10.749, 0.576, 0.292], [14.167, 9.939, 9.44], [9.991, 10.411, 0.671], [10.703, 3.698, 5.852], [11.438, 1.468, 7.86], [6.226, 11.982, 3.062], [3.227, 10.034, 1.013], [11.263, 10.045, 4.905], [8.185, 14.13, 9.339]]}}, "structure_relaxed_by_dft": {"cubic_cell_side_angstrom": 14.756, "positions_angstrom": {"As": [[3.041, 7.536, 7.878], [3.177, 0.295, 10.472], [12.442, 12.125, 7.215], [0.921, 0.54, 14.276], [6.447, 0.028, 11.33], [13.578, 14.681, 5.375], [5.672, 13.547, 7.003], [14.53, 7.648, 2.469], [7.445, 12.847, 5.327], [11.658, 9.07, 12.508], [4.726, 13.11, 10.49], [8.602, 6.401, 14.702], [7.44, 4.604, 3.692], [2.469, 1.995, 4.759], [9.492, 6.604, 10.9], [1.37, 8.599, 0.294], [0.203, 1.251, 2.541], [2.895, 4.1, 8.662], [8.218, 2.273, 4.545], [5.464, 1.17, 6.301], [14.167, 6.02, 8.343], [0.295, 2.188, 10.256]], "S": [[13.87, 14.064, 3.221], [1.443, 4.161, 10.465], [1.936, 14.573, 8.588], [14.462, 12.847, 6.389], [0.251, 2.504, 4.457], [2.403, 0.659, 2.931], [6.269, 1.113, 4.157], [3.943, 6.017, 9.353], [1.136, 1.66, 8.124]], "Te": [[12.714, 13.571, 9.527], [4.852, 0.129, 14.285], [8.579, 14.17, 1.223], [8.873, 6.205, 5.196], [13.833, 2.212, 13.433], [9.977, 10.285, 7.21], [4.064, 9.565, 9.326], [10.557, 4.838, 12.912], [1.346, 5.108, 6.743], [10.935, 8.025, 1.586], [7.067, 5.187, 8.606], [2.943, 2.186, 13.87], [0.454, 4.581, 1.756], [1.312, 11.87, 2.428], [5.19, 1.869, 9.756], [0.702, 4.642, 13.742], [2.046, 7.529, 3.795], [4.931, 7.386, 5.923], [13.849, 12.001, 13.627], [3.657, 4.053, 3.597], [12.519, 7.052, 14.063], [7.365, 10.418, 6.388], [13.799, 10.259, 2.211], [2.807, 6.943, 13.712], [13.692, 8.076, 6.725], [9.078, 4.207, 1.559], [9.851, 4.999, 8.621], [3.71, 12.07, 12.717], [4.397, 10.656, 4.582], [2.032, 11.22, 8.513], [8.713, 11.603, 10.391], [13.053, 6.489, 4.543], [6.728, 7.59, 1.614], [11.416, 12.049, 11.482], [0.667, 13.727, 12.133], [12.636, 3.227, 9.9], [10.16, 0.744, 12.173], [6.633, 2.056, 0.663], [6.573, 5.757, 13.06], [11.859, 2.259, 3.38], [8.472, 2.951, 12.197], [7.791, 2.107, 7.157], [1.605, 9.528, 5.585], [9.031, 8.777, 12.728], [10.989, 13.903, 5.809], [10.425, 12.065, 3.156], [5.141, 4.644, 5.91], [7.147, 7.725, 9.716], [8.532, 8.417, 3.473], [0.536, 9.711, 12.839], [5.168, 4.409, 0.335], [7.998, 12.671, 13.292], [6.041, 10.752, 13.498], [0.741, 7.537, 10.092], [12.265, 4.496, 1.752], [11.676, 7.855, 10.156], [3.397, 12.908, 5.8], [10.925, 0.445, 0.052], [14.375, 10.064, 9.626], [9.965, 10.475, 0.684], [11.126, 3.371, 5.876], [11.763, 1.359, 7.995], [6.246, 12.242, 3.103], [3.221, 10.18, 1.297], [11.593, 10.104, 4.801], [8.195, 14.074, 9.294]]}}, "run_times": ["melt and quench on a learned NEP in LAMMPS, and an anneal on PET-MAD-S 1.6, 6 runs (97 to 103 atoms): 1,040 to 1,162 s each on 4 vCPUs (AMD EPYC).", "r²SCAN+rVV10 relaxation in VASP, 6 runs (97 to 103 atoms): 945 to 4,012 s each on 16 vCPUs (AMD EPYC, Intel Xeon).", "r²SCAN response to a field in VASP, with no result, 3 runs: 113 to 145 s each on 16 vCPUs (AMD EPYC, Intel Xeon).", "r²SCAN+rVV10 elastic constants in VASP, 5 runs (97 to 103 atoms): 918 to 2,038 s each on 16 vCPUs (AMD EPYC, Intel Xeon).", "HSE06 levels in VASP, 4 runs (97 to 103 atoms): 158 to 387 s each on 16 vCPUs (AMD EPYC, Intel Xeon).", "r²SCAN optical spectrum in VASP, 4 runs (97 to 103 atoms): 842 to 956 s each on 16 vCPUs (AMD EPYC, Intel Xeon).", "r²SCAN response to a field in VASP (103 atoms): 4,640 s on 16 vCPUs (AMD EPYC).", "r²SCAN+rVV10 force constants in VASP (103 atoms): 664 s on 16 vCPUs (AMD EPYC).", "r²SCAN+rVV10 elastic constants in VASP, with no result: 1,487 s on 16 vCPUs (AMD EPYC)."]}